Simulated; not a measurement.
{"formula": "La5Pt2In", "space_group": "I4/mcm", "property": "electric field gradients and quadrupole couplings", "method": {"name": "r²SCAN", "program": "dft", "known_error": "These runs use the DFT code's usual PAW data, as the ground state did."}, "notes": ["The gradients are for atoms at rest. Vzz is the tensor's principal value of largest size. A coupling is the size of eQVzz/h, for the isotope's tabulated quadrupole moment Q (Stone, IAEA, INDC(NDS)-0833, 2021). A site's number counts its element's sites in the structure's order.", "Spin–orbit coupling is left out, which can move the gradients at and beside Pt and In. In our tests it moved some heavy elements' by next to nothing, and Bi's in Bi₂Se₃ by over half.", "We haven't compared a gradient at Pt with measurement, so the known error doesn't cover it.", "The gradients are those of the magnetic state, whose order, uneven filling of the orbitals or slight distortion can give a site a gradient or an asymmetry that the structure's symmetry forbids. Where it makes a site's atoms differ, the largest is given. An NQR line leaves out the hyperfine field of that order, which would split it."], "caution": "Some of these results are doubtful; see the notes after them.", "structure": {"cell": {"a": 8.24, "c": 14.175}, "sites": [["La", "4c", 0, 0, 0], ["La", "16l", 0.1594, 0.6594, 0.1366], ["Pt", "8h", 0.3632, 0.8632, 0], ["In", "4a", 0, 0, 0.25]], "relaxed_in": "r²SCAN", "starting_structure": "a calculated one from the Alexandria database"}, "values": {"sites": {"La1": {"Vzz_1e21_V_per_m2": 0.21, "asymmetry": 0.0, "isotope": "139La", "quadrupole_coupling_size_MHz": 1.06, "highest_NQR_line_MHz": 0.227}, "La2": {"Vzz_1e21_V_per_m2": -5.33, "asymmetry": 0.76, "isotope": "139La", "quadrupole_coupling_size_MHz": 26.5, "highest_NQR_line_MHz": 5.34}, "Pt": {"Vzz_1e21_V_per_m2": -8.3, "asymmetry": 0.76, "Vzz_axis": "at right angles to c (towards a neighbouring Pt)"}, "In": {"Vzz_1e21_V_per_m2": -3.28, "asymmetry": 0.0, "isotope": "115In", "quadrupole_coupling_size_MHz": 61.3, "highest_NQR_line_MHz": 10.2}}}, "ground_state": {"method": "r²SCAN", "program": "dft", "energy_above_hull_meV_per_atom": 13, "magnetic_order": "ferromagnetic", "kind_of_order_is_decided_in_this_method": false}, "notes_on_the_results": {"notes": ["By Löwdin's projections in the DFT code, Pt's d orbitals hold 8.93 electrons, and dxy + dx²−y² − (dxz + dyz)/2 − dz² is +0.02, with z along the axis of Vzz. These counts move charge from anions to cations, so they compare only between sites with like neighbours, and to about 0.03 electron. A positive imbalance makes Vzz more positive, but uneven p orbitals, which aren't counted, often outweigh it.", "The gradient at Pt is what is left of large parts that cancel.", "At La1, La2 and In, a coarser mesh of k-points may change the gradient by up to a quarter, or by 0.04 × 10²¹ V/m² where it is small.", "The remaining notes are on the crystal's structure and ground state.", "The magnetic order is undecided, since the lowest states are too close to rank with confidence. DFT often gives a metal weak moments that the real one lacks, so this one's may not be real."]}, "run_times": {"this_property": ["r²SCAN single point with electric field gradients (16 atoms, 432 k-points, spin-polarised): 3.4 min on 16 vCPUs (Intel Xeon).", "r²SCAN single point with electric field gradients on a coarser k-mesh as a check (16 atoms, 200 k-points, spin-polarised): 6.9 min on 4 vCPUs (Intel Xeon).", "r²SCAN single point, 2 runs (16 atoms, 200 k-points, spin-polarised): 70 to 78 s each on 16 vCPUs (AMD EPYC).", "Together these used 2.0 vCPU-hours."]}}